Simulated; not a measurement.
{"conductor": "CoSi (B20)", "space_group": "P2_13 (198)", "shape": "a free-standing (110) film with both faces ending in Si that, as cut, lies 0.58 Å above the next layer, of Co and Si", "atoms_in_the_bare_cut's_repeat": "Co8Si8", "cover_on_the_upper_face": "O", "nominal_thickness_nm_at_r²SCAN's_lattice": 0.62, "series": ["The (110) films of CoSi (B20) with both faces ending in Si that, as cut, lies 0.58 Å above the next layer, of Co and Si, with O on the upper face", "Covers on the 0.62 nm (110) film of CoSi (B20) with both faces ending in Si that, as cut, lies 0.58 Å above the next layer, of Co and Si"], "about": "The ballistic conductance counts the channels that are open along the current, with the atoms at rest. It's the most that this perfect periodic structure could pass, with ideal contacts, and isn't a resistivity: a real line conducts far less once it's longer than a mean free path, and roughness can scatter its surface's states most.", "method": "Plane-wave PAW DFT in VASP, in r²SCAN, PBEsol and RPBE, at 450 eV, with the datasets O, Si and Co, about 13 Å of vacuum and no dipole correction. The structure is r²SCAN's, and in PBEsol and RPBE it's scaled evenly to that method's own bulk volume, without being relaxed again. The self-consistent run, which gives the work function, has a Gaussian smearing of 0.06 eV, and k-points that span 60 Å or more. In its fixed potential we took the bands and their slopes at 841 k-points in r²SCAN, on a mesh that is 2 times as fine near the Fermi level. Our own script then continued each level linearly across its cell of that mesh, found the chemical potential at 300 K, and averaged the number of open channels over the electrons' energies. The bulk's values are calculated likewise, along the same direction. The nominal thickness is that of a layer that holds the conductor's atoms at the bulk's mean volume for an atom. The adsorption energy is over the bare film and half of a molecule of O2, at 0 K and with no zero-point energy, so a negative one binds. 1 fΩ m² is 10⁻¹⁵ Ω m², and one quantum is 77.5 µS.", "structure_found_by": "It's a flat cut through the crystal. It keeps r²SCAN's bulk lattice along its plane, in the shortest repeat. PBEsol relaxed all its atoms, both as cut and from a shaken start with no symmetry. The shaken one ended no lower, to within 6 meV, so r²SCAN then relaxed the other. Longer repeats and other packings weren't searched, so it needn't be the lowest form, and a real film might reconstruct or break up. One O atom in each repeat was then set on the upper face at 6 places in turn, and the whole film was shaken and relaxed in PBEsol. Those ended up to 2.02 eV apart, and r²SCAN relaxed the lowest, in any symmetry that it nearly had and that cost it no energy. Other coverages, other orders and starts beneath the face weren't tried. The cover has one atom in each repeat of the bare film, or 3.7 per nm². It's perfectly ordered, so it changes the bands but scatters nothing. Its atoms lie 4.4 Å apart, in rows that are 6.2 Å apart and run at 0° to [001] and 90° to [1-10]. r²SCAN's relaxation has 0.1 eV of smearing, and k-points that span 40 Å or more. With those it also tried a start with parallel moments and one with mixed signs. The cell is 0.211 eV lower with moments, so it was relaxed again with them, and the other methods start from those. Each method's final run also started from larger moments, whose state is taken, with no further relaxation, if it's over 3 meV lower. Another magnetic order may be lower still. The bare film, with which it's compared, is magnetic.", "tests": "Our sums gave free electrons' exact conductance within 1% in one, two and three dimensions, but they can miscount at a node or a small gap, usually upwards, unless the mesh there is very fine. Several metals' bulk conductances are within about 1% of those that a second code, our DFT code, gave by another method, and CoSi's and CuAl2's within 3%. A finer mesh moved most tested bulks' by at most about 1%. In seven films, of Cu, Ru, Mo, NiAl, MoP, CoSi and NbAs, a cutoff of 600 eV, 5 Å more vacuum, denser k-points or a finer mesh for the bands moved r²SCAN's conductance by at most 1.1%, its excess energy by 0.4% and its work function by 0.03 eV (0.7%). ", "lab_check": "The conductance hasn't been checked against measurements. The work functions missed our check, on 24 clean faces of ten elements, in films of 1.5 nm or more, against Derry, Kern and Worth's recommended values (as arXiv:1902.07811 quotes them). On average r²SCAN's were 0.28 eV (5.9%) off, PBEsol's 0.20 eV (4.2%) and RPBE's 0.41 eV (8.7%), mostly too low, where our mark was 5%. Their changes between faces were 38 to 43% off, against a mark of 35%, though about 89% had the right sign.", "doubts": ["Some of these results are doubtful; see the notes after them."], "results": {"r²SCAN": {"ballistic_conductance_along": {"[001]": {"in_quanta_of_2e2_over_h_per_nm_of_width": 0.804, "per_area_of_the_cross_section_per_fOhm_m2": 0.1, "the_bulk's_per_fOhm_m2": 0.0657, "over_the_bulk's": 1.53, "over_the_bare_film's": 0.456, "quanta_with_the_chemical_potential_shifted_by_eV": {"-0.2": 1.75, "-0.1": 1.04, "+0.1": 0.838, "+0.2": 1.98}, "percent_in_the_up_spin": 100, "conductivity_over_the_bulk's_if_all_states_had_one_lifetime": 2.57}, "[1-10]": {"in_quanta_of_2e2_over_h_per_nm_of_width": 1.0, "per_area_of_the_cross_section_per_fOhm_m2": 0.125, "the_bulk's_per_fOhm_m2": 0.0659, "over_the_bulk's": 1.9, "over_the_bare_film's": 0.774, "quanta_with_the_chemical_potential_shifted_by_eV": {"-0.2": 2.25, "-0.1": 1.31, "+0.1": 0.81, "+0.2": 1.59}, "percent_in_the_up_spin": 100, "conductivity_over_the_bulk's_if_all_states_had_one_lifetime": 3.26}}, "density_of_states_at_the_chemical_potential_per_eV_and_atom_of_the_conductor": 0.0999, "the_bulk's_density_of_states": 0.141, "mean_of_the_two_faces'_work_functions_eV": 5.47, "adsorption_energy_eV_per_atom": -3.19, "moments_in_the_atoms'_spheres_muB": {"least": -0.03, "most": 1.06, "sum": 4.42}}, "PBEsol": {"lengths_scaled_by": 1.0007, "ballistic_conductance_along": {"[001]": {"in_quanta_of_2e2_over_h_per_nm_of_width": 2.47, "per_area_of_the_cross_section_per_fOhm_m2": 0.308, "the_bulk's_per_fOhm_m2": 0.0757, "over_the_bulk's": 4.07, "over_the_bare_film's": 0.64, "quanta_with_the_chemical_potential_shifted_by_eV": {"-0.2": 2.26, "-0.1": 2.83, "+0.1": 2.31, "+0.2": 2.56}, "percent_in_the_up_spin": 52, "conductivity_over_the_bulk's_if_all_states_had_one_lifetime": 3.03}, "[1-10]": {"in_quanta_of_2e2_over_h_per_nm_of_width": 2.86, "per_area_of_the_cross_section_per_fOhm_m2": 0.357, "the_bulk's_per_fOhm_m2": 0.0761, "over_the_bulk's": 4.7, "over_the_bare_film's": 0.907, "quanta_with_the_chemical_potential_shifted_by_eV": {"-0.2": 1.86, "-0.1": 2.15, "+0.1": 3.36, "+0.2": 3.71}, "percent_in_the_up_spin": 57, "conductivity_over_the_bulk's_if_all_states_had_one_lifetime": 4.17}}, "density_of_states_at_the_chemical_potential_per_eV_and_atom_of_the_conductor": 0.742, "the_bulk's_density_of_states": 0.159, "mean_of_the_two_faces'_work_functions_eV": 5.48, "adsorption_energy_eV_per_atom": -3.14, "moments_in_the_atoms'_spheres_muB": {"least": -0.11, "most": 0.21, "sum": 0.22}}, "RPBE": {"lengths_scaled_by": 1.0161, "ballistic_conductance_along": {"[001]": {"in_quanta_of_2e2_over_h_per_nm_of_width": 2.76, "per_area_of_the_cross_section_per_fOhm_m2": 0.34, "the_bulk's_per_fOhm_m2": 0.0754, "over_the_bulk's": 4.51, "over_the_bare_film's": 0.953, "quanta_with_the_chemical_potential_shifted_by_eV": {"-0.2": 1.43, "-0.1": 2.05, "+0.1": 2.59, "+0.2": 2.6}, "percent_in_the_up_spin": 42, "conductivity_over_the_bulk's_if_all_states_had_one_lifetime": 4.09}, "[1-10]": {"in_quanta_of_2e2_over_h_per_nm_of_width": 2.68, "per_area_of_the_cross_section_per_fOhm_m2": 0.329, "the_bulk's_per_fOhm_m2": 0.0755, "over_the_bulk's": 4.37, "over_the_bare_film's": 0.966, "quanta_with_the_chemical_potential_shifted_by_eV": {"-0.2": 1.57, "-0.1": 2.38, "+0.1": 2.76, "+0.2": 2.98}, "percent_in_the_up_spin": 69, "conductivity_over_the_bulk's_if_all_states_had_one_lifetime": 5.25}}, "density_of_states_at_the_chemical_potential_per_eV_and_atom_of_the_conductor": 0.704, "the_bulk's_density_of_states": 0.172, "mean_of_the_two_faces'_work_functions_eV": 5.31, "adsorption_energy_eV_per_atom": -2.8, "moments_in_the_atoms'_spheres_muB": {"least": -0.01, "most": 0.5, "sum": 1.7}}, "PBEsol+SOC": {"no_result": "It's magnetic in PBEsol, and we added spin–orbit coupling only where there are no moments."}}, "agreement_on_the_conductance_per_area": {"[001]": {"range_across_methods_as_percent_of_their_mean": 96, "it_is": "above the bulk's in every method"}, "[1-10]": {"range_across_methods_as_percent_of_their_mean": 86, "it_is": "above the bulk's in every method"}}, "inside_the_film": {"about": "In r²SCAN. The shares of the conductance along [001] weigh each state by its projections on the atoms' spheres, which favour d orbitals.", "layers": 12, "spacings_of_the_top_layers_in_the_bulk_and_here_A": [[0.58, 0.576], [0.647, 0.639], [0.256, 0.243]], "the_cover": {"atoms_per_nm2": 3.7, "height_over_the_conductor's_highest_atom_A": 0.93, "bonds_within_1.25_times_its_shortest_A": {"Si": [1.59], "Co": [1.95]}, "percent_of_the_conductance": 1.7}, "percent_of_the_conductance_by_layer_from_the_top": [["Si", 0.7], ["CoSi", 15.6], ["Co", 7.1], ["Co", 11.4], ["CoSi", 11.3], ["Si", 0.9], ["Si", 1.3], ["CoSi", 9.8], ["Co", 10.4], ["Co", 7.0], ["CoSi", 18.7], ["Si", 4.3]]}, "structure_in_r²SCAN": {"repeat_A": [[4.3833, 0.0, 0.0], [0.0, 6.199, 0.0]], "currents'_directions": {"[001]": [1.0, 0.0, 0.0], "[1-10]": [0.0, 1.0, 0.0]}, "atoms_A": [["Si", 5.851, 4.511, 7.581], ["Si", 4.948, 2.09, 8.133], ["Co", 3.68, 3.949, 8.182], ["Co", 7.116, 1.612, 8.777], ["Co", 4.969, -0.021, 8.985], ["Si", 7.203, 5.635, 9.522], ["Co", 5.875, 3.756, 9.748], ["Si", 3.628, 3.117, 10.275], ["Si", 5.802, 1.525, 10.611], ["Si", 5.02, 5.226, 11.306], ["Co", 3.669, 0.88, 11.165], ["Co", 7.162, 4.654, 11.861], ["Co", 4.945, 3.062, 12.104], ["Si", 7.161, 2.585, 12.737], ["Co", 5.921, 0.736, 12.751], ["Si", 3.517, -0.016, 13.319], ["O", 4.784, 0.213, 14.25]], "their_moments_muB": [-0.03, -0.02, 0.6, 1.03, 0.43, -0.02, 0.36, -0.02, -0.01, -0.02, 0.34, 0.24, 1.06, -0.03, 0.54, -0.02, -0.01]}, "notes_on_the_results": {"doubts": ["It has moments in r²SCAN, unlike the bulk in these runs. r²SCAN tends to overestimate a metal's moments, so they may be too large or spurious.", "The methods differ by over half on the largest moment, which is part of their spread."]}, "run_times": ["r²SCAN relaxation of a bulk crystal, in VASP, 2 runs (8 atoms): 38 to 70 s each on 16 vCPUs (AMD EPYC).", "r²SCAN bands of a bulk crystal, in VASP (8 atoms): 986 s on 32 vCPUs (Intel Xeon).", "PBEsol relaxation of a bulk crystal, in VASP, 2 runs (8 atoms): 15 to 37 s each on 16 vCPUs (AMD EPYC).", "PBEsol bands of a bulk crystal, in VASP (8 atoms): 560 s on 32 vCPUs (AMD EPYC).", "RPBE relaxation of a bulk crystal, in VASP, 2 runs (8 atoms): 25 to 71 s each on 16 vCPUs (AMD EPYC).", "RPBE bands of a bulk crystal, in VASP (8 atoms): 476 s on 32 vCPUs (Intel Xeon).", "PBEsol bands with spin–orbit coupling of a bulk crystal, in VASP (8 atoms): 2,521 s on 32 vCPUs (AMD EPYC).", "PBEsol relaxation of a film, in VASP, 9 runs (16 to 17 atoms): 263 to 3,005 s each on 16 vCPUs (AMD EPYC, Intel Xeon).", "r²SCAN relaxation of a film, in VASP, 4 runs (16 to 17 atoms): 503 to 2,537 s each on 16 vCPUs (AMD EPYC, Intel Xeon).", "r²SCAN single point of a film, in VASP, 7 runs (16 to 17 atoms): 932 to 3,004 s each on 16 vCPUs (AMD EPYC, Intel Xeon).", "r²SCAN relaxation of a film, in VASP, which ended unfinished, 3 runs (16 to 17 atoms): 2,053 to 6,103 s each on 16 vCPUs (AMD EPYC, Intel Xeon).", "r²SCAN bands of a film, in VASP, 2 runs (16 to 17 atoms): 22,784 to 41,974 s each on 16 vCPUs (Intel Xeon).", "r²SCAN single point of a bulk crystal, in VASP (8 atoms): 328 s on 16 vCPUs (AMD EPYC).", "PBEsol bands of a film, in VASP, 2 runs (16 to 17 atoms): 1,638 to 4,277 s each on 16 vCPUs (AMD EPYC, Intel Xeon).", "PBEsol single point of a film, in VASP, 3 runs (16 to 17 atoms): 517 to 1,358 s each on 16 vCPUs (AMD EPYC).", "PBEsol single point of a bulk crystal, in VASP (8 atoms): 201 s on 16 vCPUs (AMD EPYC).", "RPBE bands of a film, in VASP, 2 runs (16 to 17 atoms): 1,566 to 4,605 s each on 16 vCPUs (AMD EPYC).", "RPBE single point of a film, in VASP, 3 runs (16 to 17 atoms): 395 to 775 s each on 16 vCPUs (AMD EPYC, Intel Xeon).", "RPBE single point of a bulk crystal, in VASP (8 atoms): 239 s on 16 vCPUs (AMD EPYC).", "r²SCAN relaxation of a molecule, in VASP, 2 runs (2 atoms): 24 to 63 s each on 16 vCPUs (AMD EPYC).", "r²SCAN single point of a molecule, in VASP (2 atoms): 34 s on 16 vCPUs (AMD EPYC).", "PBEsol relaxation of a molecule, in VASP, 2 runs (2 atoms): 14 to 30 s each on 16 vCPUs (AMD EPYC).", "PBEsol single point of a molecule, in VASP (2 atoms): 14 s on 16 vCPUs (AMD EPYC).", "RPBE relaxation of a molecule, in VASP, 2 runs (2 atoms): 17 to 28 s each on 16 vCPUs (AMD EPYC).", "RPBE single point of a molecule, in VASP (2 atoms): 13 s on 16 vCPUs (AMD EPYC)."]}